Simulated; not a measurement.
{"formula": "YMgPt6", "space_group": "P4/mmm", "property": "electric field gradients and quadrupole couplings", "method": {"name": "r²SCAN", "program": "our DFT code", "known_error": "In our tests on 74 crystals, 83 quadrupole couplings of various elements lay typically 10% from the measured ones, and within 25% four times in five, though small ones can be far off."}, "notes": ["The gradients are for atoms at rest. Vzz is the tensor's principal value of largest size. A coupling is the size of eQVzz/h, for the isotope's tabulated quadrupole moment Q (Stone, IAEA, INDC(NDS)-0833, 2021). A site's number counts its element's sites in the structure's order. The gradients are calculated with harder PAW data than usual, which can change the gradients at elements other than Pt by about a tenth.", "Spin–orbit coupling is left out, which can move the gradients at and beside Pt. In our tests it moved some heavy elements' by next to nothing, and Bi's in Bi₂Se₃ by over half."], "caution": "Some of these results are doubtful; see the notes after them.", "values": {"sites": {"Y": {"Vzz_1e21_V_per_m2": -0.39, "asymmetry": 0.0}, "Mg": {"Vzz_1e21_V_per_m2": -0.17, "asymmetry": 0.0, "isotope": "25Mg", "quadrupole_coupling_size_MHz": 0.838, "highest_NQR_line_MHz": 0.251}}}, "structure": {"cell": {"a": 4.027, "c": 7.983}, "sites": [["Y", "1a", 0, 0, 0], ["Mg", "1b", 0, 0, 0.5], ["Pt", "1c", 0.5, 0.5, 0], ["Pt", "1d", 0.5, 0.5, 0.5], ["Pt", "4i", 0, 0.5, 0.2627]], "relaxed_in": "r²SCAN", "starting_structure": "a calculated one from the Alexandria database"}, "ground_state": {"method": "r²SCAN", "program": "our DFT code", "energy_above_hull_meV_per_atom": 8, "magnetic_order": "none"}, "notes_on_the_results": {"notes": ["By Löwdin's projections, Pt1's d orbitals hold 9.02 electrons, and dxy + dx²−y² − (dxz + dyz)/2 − dz² is +0.05, with z along the axis of Vzz; Pt2's d orbitals hold 9.04 electrons, and dxy + dx²−y² − (dxz + dyz)/2 − dz² is +0.15, with z along the axis of Vzz; Pt3's d orbitals hold 9.05 electrons, and dxy + dx²−y² − (dxz + dyz)/2 − dz² is +0.12, with z along the axis of Vzz. These counts move charge from anions to cations, so they compare only between sites with like neighbours, and to about 0.03 electron. A positive imbalance makes Vzz more positive, but uneven p orbitals, which aren't counted, often outweigh it.", "The gradient at Pt1, Pt2 and Pt3 is what is left of large parts that cancel. In our repeats of gradients over 0.3 × 10²¹ V/m² that passed our other checks, our DFT code's and VASP's sizes differed by over a quarter at 3 of 36 sites of Pd and 12 of 55 of Pt.", "At Y and Mg, a coarser mesh of k-points may change the gradient by up to a quarter, or by 0.04 × 10²¹ V/m² where it is small."]}, "run_times": {"this_property": ["Our DFT code, r²SCAN single point with electric field gradients (8 atoms, 3,072 k-points, 800 eV cutoff): 28 s on 16 vCPUs (AMD EPYC).", "Our DFT code, r²SCAN single point with electric field gradients (8 atoms, 1,440 k-points, 800 eV cutoff): 50 s on 4 vCPUs (AMD EPYC).", "Our DFT code, r²SCAN single point (8 atoms, 648 k-points): 20 s on 4 vCPUs (AMD EPYC).", "Together these used 12 vCPU-minutes."]}}